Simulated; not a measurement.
{"material": "amorphous Fe₆₆B₃₄", "nominal_atomic_percent": {"B": 34.0, "Fe": 66.0}, "how_its_cells_were_made": "The learned potential PET-OMat-S 1.0 cooled 4 melts of about 100 atoms (starting temperature 2300 to 2500 K) at 62 to 69 K/ps, with its pressure corrected to DFT's, to 45% of their starting temperature, and then to 300 K in a few ps. VASP, in r²SCAN at one k-point, with collinear spin from a ferromagnetic start, then relaxed each glass's atoms and volume at 0 K. So fast a quench leaves more disorder than a real glass has, and the composition may really crystallise or unmix.", "cell": "Number 3 of 4. One cell's values scatter about the glass's.", "atoms_in_the_cell": {"B": 34, "Fe": 66}, "structure": {"method": "A learned potential's quench, relaxed in r²SCAN by VASP.", "cubic_cell_side_angstrom": 9.808, "positions_angstrom": {"B": [[2.4, 5.99, 0.17], [1.33, 2.85, 0.24], [4.75, 0.84, 9.46], [4.67, 4.5, 0.73], [8.45, 5.65, 9.17], [1.89, 4.51, 7.4], [3.62, 4.62, 7.03], [0.94, 6.98, 0.59], [8.84, 6.46, 5.26], [7.11, 2.85, 9.37], [3.29, 8.49, 8.35], [0.05, 1.34, 3.95], [2.78, 8.62, 2.55], [2.25, 9.67, 9.43], [1.77, 1.26, 0.95], [8.9, 8.26, 5.32], [4.77, 1.65, 5.77], [5.05, 8.03, 5.0], [2.05, 5.3, 3.43], [4.51, 1.72, 2.58], [8.11, 0.95, 3.21], [6.31, 5.81, 6.91], [7.24, 8.67, 9.49], [1.13, 6.06, 6.95], [0.08, 0.95, 7.07], [2.98, 0.89, 5.65], [6.49, 8.88, 7.9], [6.63, 3.62, 4.04], [3.81, 4.93, 3.95], [5.57, 5.76, 1.74], [8.37, 1.7, 0.19], [1.96, 8.65, 4.05], [9.14, 3.89, 2.21], [9.26, 7.81, 1.76]], "Fe": [[4.13, 9.72, 4.04], [4.77, 7.94, 2.22], [6.09, 1.64, 3.98], [9.6, 9.15, 3.4], [6.79, 0.78, 9.21], [9.02, 7.75, 9.5], [4.54, 6.06, 5.82], [8.27, 7.14, 3.48], [6.77, 8.94, 3.78], [8.95, 6.64, 7.24], [1.08, 2.16, 5.64], [5.1, 3.83, 2.71], [2.97, 2.92, 1.72], [6.89, 6.84, 8.57], [8.56, 2.96, 4.01], [1.15, 3.25, 3.54], [8.44, 0.66, 5.37], [8.26, 9.65, 1.3], [4.39, 0.3, 7.47], [1.23, 7.08, 2.64], [0.99, 9.13, 1.23], [0.98, 7.04, 5.16], [7.39, 4.94, 2.68], [2.29, 4.81, 5.41], [3.47, 2.5, 4.27], [7.28, 2.51, 1.81], [5.72, 6.3, 3.75], [2.96, 4.18, 9.23], [6.28, 0.16, 6.13], [0.82, 2.88, 7.99], [1.18, 8.04, 8.19], [8.51, 9.13, 7.5], [9.72, 5.24, 3.76], [4.98, 7.66, 7.35], [8.29, 1.93, 7.77], [9.7, 4.4, 6.14], [7.09, 2.7, 5.93], [4.66, 6.44, 9.75], [0.66, 5.49, 8.85], [9.1, 3.59, 0.05], [3.55, 0.34, 1.33], [6.76, 4.76, 0.36], [3.48, 5.65, 1.97], [2.94, 6.38, 7.88], [5.03, 3.83, 5.45], [5.21, 4.64, 8.27], [1.25, 4.63, 1.49], [9.06, 5.83, 1.28], [6.99, 7.34, 1.38], [5.18, 2.57, 0.52], [3.21, 2.65, 6.87], [3.08, 8.46, 6.04], [1.99, 0.46, 7.46], [2.99, 1.82, 9.14], [6.95, 7.55, 5.87], [7.33, 5.16, 5.27], [9.79, 1.85, 1.86], [5.94, 0.33, 1.8], [7.7, 4.36, 7.73], [5.56, 2.33, 7.81], [3.27, 7.05, 4.02], [5.16, 8.7, 9.59], [0.84, 9.53, 5.52], [2.85, 7.88, 0.53], [1.98, 0.86, 3.2], [0.27, 0.83, 9.22]]}}, "density": {"method": "The volume that VASP's r²SCAN gave after the learned potential's quench.", "known_error": "Against 31 measured amorphous metals it was 3% high on average, and its root-mean-square error in a change was 9%.", "g_per_cm3": 7.13}}